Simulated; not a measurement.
{"material": "Mo(110) on Ti-ended Ti₂GaC(0001) (211 MAX structure)", "family": "metal films on conducting carbides and nitrides", "design": {"metal": "Mo(110)", "substrate": "Ti2GaC(0001):Ti"}, "interface": "Mo(110) on Ti-ended Ti₂GaC(0001) (211 MAX structure)", "metal_structure": "bcc", "model": "A clean film on a clean face, at 0 K. It is strained to a common cell with at least six of its atoms to a layer, and never to a smaller one or a multiple of that, even where the two lattices match, so it usually meets the face at many different sites. The work of adhesion is the work to part them, or twice the metal's surface energy if that is less. The contact angle follows from it by the Young–Dupré equation.", "method": "r²SCAN+rVV10 with PAW at 450 eV, in the DFT code. The learned potential PET-MAD searched for the face's reconstruction and the film's placing, and DFT relaxed the lowest that it found, with the ceramic's lower half held and the film's outer layers rigid. There is no dipole correction. Each material's crystal and surface energy, and an insulator's band edges, were calculated once beforehand, and aren't among this design's timed runs.", "check_against_measurements": {"summary": "The work of adhesion was compared with published wetting, mostly read at second hand (Samsonov 1980, Xiao 1996, Nicholas 1998, Frage 2002, and others). Nearly all is of liquid drops, whose works were divided by 0.78, the median ratio of the liquids' measured tensions to the calculated surface energies. Only six pairs on these crystals were scored, too few for a verdict. Changes between Ag, Cu, Co and Ni on TiN were 0.89 J/m² off, against 1.68 for predicting none. The one change of substrate was 2.7 J/m² off, against a single doubtful angle for Co on ZrN, so the least change is supported only for a change of metal. On TiN and TiC, Ag, Cu, Co and Sn came out 0.5 to 1.2 J/m² too high. Pairs that reacted in the laboratory or were disputed were left out, though some are allowed here, such as Co on TiC. The angle was not scored, and the height is unchecked. Those six are all on the rock salt structure. Two that were found later, Cu on Mo₂C and Ag on Ti₂SnC, were missed by 0.1 and 0.2 J/m². The second was calculated to wet fully, so its value is just twice silver's surface energy. The other structures are unchecked, as are films of Sb, Bi and compounds.", "properties": {"work of adhesion": {"bar": "missed, with an error in a change of 1.30 J/m² where at most 0.45 was allowed, on 4 independent changes where 8 were needed", "least_change_taken_as_resolved": "1.5 J/m²"}}}, "warnings": ["This face's ending names its highest atoms, or an ionic crystal's highest cation, which needn't make up its whole outer plane."], "work_of_adhesion_J_per_m2": 4.97, "work_to_part_J_per_m2": 4.97, "work_to_part_before_sides_relax_J_per_m2": 5.12, "work_to_part_by_PET_MAD_J_per_m2": 4.65, "given_back_as_sides_relax_J_per_m2": {"film": 0.1, "ceramic": 0.05}, "contact_angle_degrees": 62, "metal_surface_energy_J_per_m2": 3.37, "ceramic_surface_energy_mean_of_both_faces_J_per_m2": 2.48, "first_layer_above_highest_ceramic_atom_angstrom": 2.43, "first_layer_to_nearest_ceramic_atom": {"Mo–Ti": {"least_angstrom": 2.59, "mean_angstrom": 2.75, "film_atoms": 6, "film_atoms_near_the_least": 6, "near_means_within_angstrom": 0.35}, "Mo–C": {"least_angstrom": 3.68, "mean_angstrom": 3.79, "film_atoms": 6, "film_atoms_near_the_least": 6, "near_means_within_angstrom": 0.35}, "Mo–Ga": {"least_angstrom": 7.03, "mean_angstrom": 7.06, "film_atoms": 6, "film_atoms_near_the_least": 6, "near_means_within_angstrom": 0.35}}, "in_the_top_angstrom_of_a_cell_of_the_bare_face": "1 Ti", "area_angstrom2": 40.6, "film_principal_strains": [-0.0061, -0.0262], "angle_as_laid_between_film_shortest_in_plane_bond_and_face_shortest_repeat_degrees": 19.1, "k_mesh": [5, 3, 1], "crystals": ["Ti₂GaC is indexed in P63/mmc, with a = 3.061 Å, c = 13.313 Å, as DFT relaxed it. It started from the Materials Project's entry mp-12537, which PET-MAD relaxed first."], "structure_relaxed_by_PET_MAD": {"cell_angstrom": [[4.592, 2.651, 0.0], [-6.122, 5.302, 0.0], [0.0, 0.0, 31.36]], "elements": ["Ti", "Ti", "Ti", "Ti", "Ti", "C", "C", "C", "C", "C", "Ti", "Ti", "Ti", "Ti", "Ti", "Ga", "Ga", "Ga", "Ga", "Ga", "Ti", "Ti", "Ti", "Ti", "Ti", "C", "C", "C", "C", "C", "Ti", "Ti", "Ti", "Ti", "Ti", "Ga", "Ga", "Ga", "Ga", "Ga", "Mo", "Mo", "Mo", "Mo", "Mo", "Mo", "Mo", "Mo", "Mo", "Mo", "Mo", "Mo", "Mo", "Mo", "Mo", "Mo", "Mo", "Mo", "Mo", "Mo", "Mo", "Mo", "Mo", "Mo"], "positions_angstrom": [[-1.525, 4.388, 16.624], [-0.007, 1.802, 16.641], [1.506, 4.361, 16.613], [-4.585, 4.496, 16.603], [3.113, 1.765, 16.597], [-3.042, 5.304, 15.436], [-1.547, 2.638, 15.448], [-0.002, 5.315, 15.484], [4.605, 2.674, 15.428], [1.545, 2.638, 15.438], [-3.067, 3.53, 14.315], [3.067, 3.538, 14.299], [-0.004, 3.54, 14.32], [-1.513, 6.184, 14.307], [1.542, 0.894, 14.298], [-1.525, 4.418, 12.122], [0.003, 1.791, 12.118], [1.513, 4.423, 12.119], [-4.587, 4.415, 12.115], [3.074, 1.763, 12.112], [-3.061, 3.535, 9.931], [3.061, 3.535, 9.931], [0.0, 3.535, 9.931], [-1.531, 6.186, 9.931], [1.531, 0.884, 9.931], [-3.061, 5.302, 8.8], [-1.53, 2.651, 8.8], [0.0, 5.302, 8.8], [0.0, 0.0, 8.8], [1.531, 2.651, 8.8], [-1.53, 4.419, 7.637], [0.0, 1.768, 7.637], [1.531, 4.419, 7.637], [-4.591, 4.419, 7.637], [3.062, 1.768, 7.637], [-3.062, 3.535, 5.5], [3.06, 3.535, 5.5], [-0.001, 3.535, 5.5], [-1.532, 6.186, 5.5], [1.53, 0.884, 5.5], [-3.956, 10.235, 19.14], [-2.017, 8.386, 19.078], [-6.07, 11.858, 19.164], [-1.677, 11.497, 19.089], [0.264, 9.713, 19.07], [-3.811, 13.308, 19.106], [-3.869, 11.72, 21.364], [-1.834, 9.942, 21.357], [0.172, 8.179, 21.376], [-6.196, 10.397, 21.354], [-4.156, 8.631, 21.374], [-2.145, 6.864, 21.337], [-4.023, 10.172, 23.637], [-1.982, 8.404, 23.637], [-6.063, 11.939, 23.637], [-1.727, 11.497, 23.637], [0.314, 9.73, 23.637], [-3.768, 13.265, 23.637], [-3.895, 11.718, 25.86], [-1.854, 9.951, 25.86], [0.187, 8.183, 25.86], [-6.191, 10.393, 25.86], [-4.15, 8.625, 25.86], [-2.109, 6.858, 25.86]]}, "structure_relaxed_by_DFT": {"cell_angstrom": [[4.592, 2.651, 0.0], [-6.122, 5.302, 0.0], [0.0, 0.0, 31.36]], "elements": ["Ti", "Ti", "Ti", "Ti", "Ti", "C", "C", "C", "C", "C", "Ti", "Ti", "Ti", "Ti", "Ti", "Ga", "Ga", "Ga", "Ga", "Ga", "Ti", "Ti", "Ti", "Ti", "Ti", "C", "C", "C", "C", "C", "Ti", "Ti", "Ti", "Ti", "Ti", "Ga", "Ga", "Ga", "Ga", "Ga", "Mo", "Mo", "Mo", "Mo", "Mo", "Mo", "Mo", "Mo", "Mo", "Mo", "Mo", "Mo", "Mo", "Mo", "Mo", "Mo", "Mo", "Mo", "Mo", "Mo", "Mo", "Mo", "Mo", "Mo"], "positions_angstrom": [[-1.516, 4.398, 16.622], [-0.016, 1.805, 16.64], [1.501, 4.368, 16.61], [-4.575, 4.514, 16.611], [3.11, 1.778, 16.599], [-3.03, 5.314, 15.431], [-1.549, 2.646, 15.439], [0.003, 5.325, 15.466], [4.603, 2.68, 15.423], [1.541, 2.644, 15.432], [-3.064, 3.538, 14.315], [3.069, 3.544, 14.297], [-0.003, 3.542, 14.314], [-1.51, 6.194, 14.307], [1.542, 0.901, 14.3], [-1.524, 4.42, 12.124], [0.005, 1.779, 12.119], [1.516, 4.419, 12.124], [-4.588, 4.418, 12.12], [3.068, 1.768, 12.117], [-3.061, 3.535, 9.931], [3.061, 3.535, 9.931], [0.0, 3.535, 9.931], [-1.531, 6.186, 9.931], [1.531, 0.884, 9.931], [-3.061, 5.302, 8.8], [-1.53, 2.651, 8.8], [0.0, 5.302, 8.8], [0.0, 0.0, 8.8], [1.531, 2.651, 8.8], [-1.53, 4.419, 7.637], [0.0, 1.768, 7.637], [1.531, 4.419, 7.637], [-4.591, 4.419, 7.637], [3.062, 1.768, 7.637], [-3.062, 3.535, 5.5], [3.06, 3.535, 5.5], [-0.001, 3.535, 5.5], [-1.532, 6.186, 5.5], [1.53, 0.884, 5.5], [-3.963, 10.206, 19.106], [-2.021, 8.366, 19.044], [-6.108, 11.83, 19.126], [-1.678, 11.49, 19.06], [0.256, 9.689, 19.034], [-3.846, 13.268, 19.079], [-3.895, 11.698, 21.33], [-1.851, 9.931, 21.321], [0.157, 8.164, 21.341], [-6.206, 10.387, 21.325], [-4.158, 8.613, 21.347], [-2.146, 6.84, 21.313], [-4.035, 10.158, 23.582], [-1.994, 8.391, 23.582], [-6.076, 11.925, 23.582], [-1.739, 11.484, 23.582], [0.301, 9.716, 23.582], [-3.78, 13.251, 23.582], [-3.908, 11.704, 25.805], [-1.867, 9.937, 25.805], [0.174, 8.17, 25.805], [-6.204, 10.379, 25.805], [-4.163, 8.612, 25.805], [-2.122, 6.844, 25.805]]}, "run_times": ["search of a film's placings with PET-MAD (64 atoms): 28 s on 16 vCPUs (AMD EPYC).", "r²SCAN+rVV10 relaxation of a slab, 5 runs (24 to 64 atoms): 19 to 385 s each on 16 vCPUs (AMD EPYC, Intel Xeon)."]}